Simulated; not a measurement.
{"formula": "Y2Pd2Sn", "space_group": "Cmmm", "property": "plasma frequency and Fermi velocity", "method": {"name": "r²SCAN", "program": "The DFT code and BoltzTraP2 26.3.1", "known_error": "In our tests on 28 metals, its plasma frequencies missed the measured ones by 13% in the median and were mostly too high, most of all in the magnets Fe and FeSn, at 1.7 and 2.6 times the measured."}, "notes": ["BoltzTraP2 interpolated the bands from 791 irreducible k-points. The sums over the Fermi surface are at 300 K, without spin–orbit coupling. The plasma frequency is Drude's, unscreened. All electrons are taken to have one mean free path λ, which isn't calculated. Correlations that make electrons heavier are left out."], "caution": "The crystal's structure or ground state is in some doubt; see the notes after the results.", "structure": {"cell": {"a": 4.269, "b": 14.526, "c": 3.592}, "sites": [["Y", "4i", 0, 0.1314, 0], ["Pd", "4j", 0, 0.3093, 0.5], ["Sn", "2c", 0.5, 0, 0.5]], "relaxed_in": "r²SCAN", "starting_structure": "a calculated one from the Alexandria database"}, "values": {"plasma_frequency_eV": 4.5, "rms_fermi_velocity_1e5_m_per_s": 6.3, "resistivity_times_mean_free_path_1e-16_ohm_m2": 16.4, "lowest_plasma_frequency_eV": 3.18, "highest_plasma_frequency_eV": 5.26, "resistivity_times_mean_free_path_along_best_axis_1e-16_ohm_m2": 13.3, "resistivity_times_mean_free_path_along_worst_axis_1e-16_ohm_m2": 25.9}, "ground_state": {"method": "r²SCAN", "program": "dft", "energy_above_hull_meV_per_atom": 17, "magnetic_order": "none"}, "notes_on_the_results": {"notes": ["The plasma frequency is 5.26 eV along c, 4.78 along a and 3.18 along b, with a root mean square of 4.50. On their own k-mesh, these sums have 0.43 states per eV and atom at the Fermi level.", "The resistivity times λ is 13.3 × 10⁻¹⁶ Ω m² along c, 14.5 along a and 25.9 along b, with a harmonic mean of 16.4.", "The remaining notes are on the crystal's structure and ground state.", "The crystal lies 17 meV per atom above another structure of this formula, one built by analogy with a form of Ce₂Pd₂Sn, in space group P4/mbm."]}, "run_times": {"this_property": ["r²SCAN single point with band energies, 4 runs (5 atoms, 384 k-points): from 13 s (bands at 132 k-points) to 17 s (bands at 320 k-points) on 4 vCPUs (AMD EPYC), summing to 63 s.", "r²SCAN single point with band energies (5 atoms, 384 k-points, bands at 791 k-points): 8 s on 16 vCPUs (AMD EPYC).", "BoltzTraP2, band interpolation and Boltzmann transport, 3 runs (5 atoms, 5 bands): from 8 s (132 irreducible k-points) to 11 s (791 irreducible k-points) on 4 vCPUs (Intel Xeon), summing to 27 s.", "Together these used 8.1 vCPU-minutes."]}}